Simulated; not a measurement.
{"fragment": "Al(CH3)", "formula": "AlCH3", "face": "Pt(111)", "about": "Part of a network of reactions for the thermal atomic layer deposition of Pt on itself. The slab was cut from the crystal at rev-vdW-DF2's lattice (a = 3.954 Å), and is 6.8 Å thick, with its lowest 50% of atoms held. In rev-vdW-DF2's tests of this slab with Cl, CO and an adatom, a finer k-mesh than the energies' moved an energy of adsorption by up to 0.02 eV (1.5%), a wider cell (where the site was the same) by 0.03 eV (1.7%), and more held layers by 0.04 eV (2.7%), where the percentages are of those energies' mean size.", "method": "Plane-wave PAW DFT. rev-vdW-DF2 made the structures and vibrations, from starts that learned potentials proposed, and r²SCAN+rVV10, optB88-vdW and RPBE are single points on those structures. optB88-vdW is close kin to rev-vdW-DF2, so their agreement shows little, and RPBE has no dispersion, so it binds large fragments too weakly. A star marks what is adsorbed. Each fragment is alone in its cell on a clean face, where a film that grows is crowded and rough. Energies are electronic, with no zero-point energy unless they say so. The slab is Pt76, with its lowest 38 atoms held, in a cell of 1.29 nm² by 25 Å, with a dipole correction. Its k-mesh is 2×2 shifted for structures and 3×3 shifted for energies, which are extrapolated from a Gaussian smearing of 0.2 eV. Each energy had a search for lower electronic states. rev-vdW-DF2's also tested for a magnet, and the other methods have spin only where it found one. Free molecules and solids were relaxed in rev-vdW-DF2 too, in cells and meshes of their own, and each method has one cutoff for them and the slab. Atoms count as bonded within 1.22 times the sum of their covalent radii plus 0.1 Å, and hollows of different stacking aren't told apart. Wavenumbers are with the slab held still, so by the reduced mass the stretch of a bond to one of its atoms is too low, by up to about half where that atom is much the lighter.", "search": "The learned potential PET-MAD relaxed 40 starts, which were made by docking it at random sites. It then tried 16 changes to the lowest. Another learned potential relaxed 96 more starts. DFT relaxed 2 of the proposed structures.", "known_errors": ["Against 9 binding energies of H, O and small molecules on Ru, Rh and Ir, derived from measurements, the mean absolute error was 0.33 eV (29% of the mean size) in rev-vdW-DF2, 0.49 (43%) in r²SCAN+rVV10, 0.33 (29%) in optB88-vdW and 0.29 (25%) in RPBE. In rev-vdW-DF2, all of them were too strong. RPBE's error is mostly that of NH₃ and two alkanes, which it binds too weakly or not at all. In rev-vdW-DF2, 7 differences between them of over 0.2 eV (0.61 on average) were 25% off, and 100% had the right sign. So rev-vdW-DF2 missed our pass mark (0.2 eV and 25%, with differences under 50% off and 85% right in sign). Trends between faces are barely tested. No measured case had a halogen, a precursor or a large ligand, or was on Mo or a compound.", "In all 26 whole reactions that were checked against tabulated enthalpies (of metal halides, carbonyls and RuO₄), all four methods put the way from the gaseous precursor to the film too far uphill, by a mean 1.6 to 1.9 eV a molecule (47% to 57% of the mean size). Their spread doesn't show this error, and how it's shared among the steps is unknown.", "A random 75 early fragments were searched again, about three times as hard and from another seed. In rev-vdW-DF2 that found a state over 0.1 eV lower (3% of a mean formation energy) in 6 of them, by at most 0.8 eV. The larger ones among them had had about 50 to 65 starts on PET-MAD, where later ones have 112."], "first_starts_that_became_something_else_on_PET-MAD": {"Al* + CH3*": 4}, "formation_energy_eV": {"reaction": "Al(solid) + CH4(g) → Al(CH3)* + 0.5 H2(g)", "rev-vdW-DF2": -2.0, "r²SCAN+rVV10": -2.13, "optB88-vdW": -2.12, "RPBE": -1.54, "range": "0.59 eV, 30% of their mean size (0.13 eV without RPBE)", "signs": "agree"}, "in_rev-vdW-DF2": {"bonded": "Al to 3 Pt", "bonds_to_the_slab_Å": {"Al1–Pt(s)": [2.46, 2.46, 2.46]}, "own_bonds_Å": {"Al1–C2": 1.95, "C2–H3": 1.1, "C2–H4": 1.1, "C2–H5": 1.1}, "bader_charge_e": 1.44, "bader_charges_e": {"Al1": 2.09, "C2": -0.73, "H3": 0.03, "H4": 0.03, "H5": 0.03}, "work_function_eV": {"clean": 5.95, "with_it": 5.5}, "d_band_centre_of_the_bonded_atoms_when_clean_eV": -2.18, "largest_move_of_a_slab_atom_Å": 0.09, "wavenumbers_cm-1": "59 74 77 169 170 264 642 643 657 1156 1391 1392 2941 3029 3030", "poses_and_their_eV_above_it_on_the_structures_mesh": [["Al to 3 Pt", 0.0], ["Al to 3 Pt", 0.02]], "structure_Å": "Al1 0.00 0.00 1.88; C2 0.00 0.00 3.83; H3 1.01 0.22 4.21; H4 -0.69 0.77 4.21; H5 -0.31 -0.98 4.21; Pt(s) -1.66 -0.20 0.07; Pt(s) 0.99 -1.35 0.07; Pt(s) 0.66 1.53 0.07"}, "run_times": ["a search for a fragment's poses with the learned potential PET-MAD (81 atoms): 327 s on 16 vCPUs (Intel Xeon).", "relaxations with a learned potential, and not DFT (81 atoms): 12 s on one shared H100.", "rev-vdW-DF2 relaxation of a slab, 3 runs (76 to 81 atoms): 85 to 220 s each on 16 vCPUs (AMD EPYC, Intel Xeon).", "rev-vdW-DF2 single point on a slab, with a search for lower electronic states, 3 runs (76 to 81 atoms): 26 to 1,235 s each on 16 vCPUs (AMD EPYC, Intel Xeon).", "r²SCAN+rVV10 single point on a slab, with a search for lower electronic states, 2 runs (76 to 81 atoms): 201 to 286 s each on 16 vCPUs (AMD EPYC).", "optB88-vdW single point on a slab, with a search for lower electronic states, 2 runs (76 to 81 atoms): 106 to 148 s each on 16 vCPUs (AMD EPYC).", "RPBE single point on a slab, with a search for lower electronic states, 2 runs (76 to 81 atoms): 88 to 159 s each on 16 vCPUs (Intel Xeon).", "rev-vdW-DF2 force constants of an adsorbate by finite differences in the DFT code (81 atoms): 697 s on 16 vCPUs (AMD EPYC)."]}